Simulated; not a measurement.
{"formula": "Mg3In4Sn4", "space_group": "C2/m", "property": "Bader charges", "method": {"name": "r²SCAN, with Bader's analysis of the density", "program": "our DFT code", "known_error": "In our tests on over 100 crystals, our DFT code's and VASP's mean charges of an element differed by 0.01 e in the median, and by about 0.3 e at most, in perchlorates, where our DFT code's match a calculation with all the electrons."}, "notes": ["Sites are numbered by element in the order of the structure's list, and are given only where an element's atoms differ by 0.05 e or more.", "A Bader charge is not an oxidation state: in a salt it's usually smaller, and in an alloy it also counts how the atoms share the space.", "Our own script averages the atoms' charges, and gives any maximum of the density on a bond between two like atoms of a non-metal or metalloid to those atoms.", "Electrons between the atoms, as in an electride, count as an atom's unless the density has a maximum there.", "The values leave out spin–orbit coupling.", "The remaining notes are on the crystal's structure and ground state.", "The crystal's structure is within 0.1 Å of space group Immm.", "r²SCAN puts grey tin, the reference for Sn, about 0.1 eV per atom too far below white tin, the metal (against the real difference in Mehl et al., arXiv:2010.07168). So a metal's formation energy can be about 0.1 eV too high for each Sn atom, as our fit to measured intermetallics also finds, with a wide scatter. That changes its energy above the hull only where elemental Sn is a competing phase."], "values": {"mean_charges_e": {"Mg": 1.46, "In": -0.21, "Sn": -0.89}, "charges_of_unlike_sites_e": {"Mg1": 1.49, "Mg2": 1.44, "In1": -0.5, "In2": 0.09, "Sn1": -0.96, "Sn2": -0.81}, "mean_basin_volumes_Å3": {"Mg": 8.1, "In": 29.0, "Sn": 34.9}}, "structure": {"cell": {"a": 41.503, "b": 4.327, "c": 3.123, "beta": 94.2}, "sites": [["Mg", "2a", 0, 0, 0], ["Mg", "4i", 0.3661, 0, 0.8676], ["In", "4i", 0.0924, 0, 0.5912], ["In", "4i", 0.2736, 0, 0.2759], ["Sn", "4i", 0.1729, 0, 0.6703], ["Sn", "4i", 0.4603, 0, 0.4613]], "relaxed_in": "r²SCAN", "starting_structure": "a calculated one from the Alexandria database"}, "ground_state": {"method": "r²SCAN", "program": "our DFT code", "energy_above_hull_meV_per_atom": 79, "magnetic_order": "none"}, "notes_on_the_results": {"notes": ["The remaining notes are on the crystal's structure and ground state.", "The crystal's relaxation began in space group P-1 with 11 atoms in the primitive cell, and ended within 0.03 Å of the higher symmetry of space group C2/m."]}, "run_times": {"this_property": ["Our DFT code, r²SCAN single point with Bader charges (11 atoms, 320 k-points): 24 s on 16 vCPUs (AMD EPYC)."]}}